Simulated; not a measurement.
{"formula": "GaSnIrS2", "space_group": "Cm", "property": "band gap under pressure", "method": {"name": "r²SCAN, from cells of slightly less and more volume with the shape and atoms relaxed, at 0 K", "program": "dft", "known_error": "In our tests of r²SCAN on nine mostly stiff crystals without moments, the gap's dE/d ln V was on average 1.0 eV from the measured one and its dE/dP 7 meV per GPa, though a soft crystal's error per GPa can be many times that."}, "notes": ["The slopes leave out spin–orbit coupling, which can change them."], "structure": {"cell": {"a": 10.535, "b": 3.922, "c": 5.101, "beta": 108.94}, "sites": [["Ga", "2a", 0, 0, 0], ["Sn", "2a", 0.3421, 0, 0.4406], ["Ir", "2a", 0.7737, 0, 0.6862], ["S", "2a", 0.2074, 0, 0.926], ["S", "2a", 0.5556, 0, 0.3176]], "relaxed_in": "r²SCAN", "starting_structure": "a calculated one from the Alexandria database"}, "values": {"gap_slope_with_pressure_meV_per_GPa": 17.6, "gap_slope_with_log_volume_eV": -1.81, "least_direct_gap_slope_with_log_volume_eV": -1.81, "hydrostatic_bulk_modulus_GPa": 103}, "ground_state": {"method": "r²SCAN", "program": "dft", "energy_above_hull_meV_per_atom": 76, "band_gap_eV": 0.96, "band_gap_with_spin_orbit_eV": 0.96, "magnetic_order": "none"}, "notes_on_the_results": {"notes": ["With 2% less and more volume (steps of 0.02 in ln V), and the shape and atoms relaxed, the pressure changes by +2.15 and −1.95 GPa, which is a bulk modulus of 103 GPa. Each 1% of volume changes a by 0.27%, b by 0.34% and c by 0.39%, and the angles too.", "The r²SCAN gap changes by +37 meV when squeezed and by −36 meV when stretched, so dE/d ln V is −1.81 eV and dE/dP is 17.6 meV per GPa.", "The gap stays direct, so the least direct gap has nearly the same slope.", "The remaining notes are on the crystal's structure and ground state.", "At its size, the gap in r²SCAN is typically 20 to 40% too narrow, by our tests, and can be under half the real one."]}, "run_times": {"this_property": ["r²SCAN relaxation in a fixed cell, 7 runs (5 atoms, 360 k-points): from 9 s (3 steps) to 13 s (5 steps) on 16 vCPUs (AMD EPYC), summing to 80 s.", "r²SCAN single point with band energies, 3 runs (5 atoms, 243 k-points): from 11 s (bands at 104 k-points) to 15 s (bands at 85 k-points) on 4 vCPUs (AMD EPYC), summing to 37 s.", "Together these used 24 vCPU-minutes."]}}